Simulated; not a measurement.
{"formula": "K2SrInCl5", "space_group": "Cmc2_1", "property": "orbital make-up of the electronic states", "method": {"name": "r²SCAN+rVV10, with Löwdin's projections of the states", "program": "our DFT code", "known_error": "In our tests on 61 crystals, our DFT code and VASP agreed within 0.05 eV on a centre and 1 point on a share nine times in ten, but another choice of orbitals often changes a share by 10 to 60% of itself, and typically moves a centre by 0.1 eV, or by 0.3 for an early metal's d and 0.7 for a metal's p."}, "notes": ["Our DFT code projects the states on free atoms' orbitals, made orthogonal by Löwdin's method, and our own script averages over energy, so counts and shares are approximate.", "A shell's centre is the mean energy of the middle 80% of its filled states, over all its element's atoms, and its marks are the means around their 10% and 90% points. Its count includes its share of the bonds, so a formally empty shell has one too.", "Energies are from the valence-band top, and states are counted down to −17 eV. A shell may have gaps between its marks, so its centre is a mean and needn't be a level. Weight in a distant band can pull a mark far out, and the centre too.", "The shares of the highest filled and the lowest empty state are means over any states that are degenerate with them. Those within 0.3 eV can differ, since a flatter band nearby can outweigh that state.", "The rest of the states lies in shells that aren't named, such as most elements' outer s, or in no orbital, as between the atoms. Most metals' empty p shells aren't projected on, so their neighbours' counts and shares take in part of that weight.", "The empty d shell of Sr is projected on for the shares, and not for the counts.", "The d shell of Sr is wide enough to take in part of the neighbours' states, so its weight in the filled states can be too high.", "These states are calculated without spin–orbit coupling, which would split In 5p.", "The remaining notes are on the crystal's structure and ground state.", "The gap of a halide in r²SCAN+rVV10 is typically 25 to 35% too narrow, by our tests."], "values": {"filled_shells": {"K 3p": {"electrons_per_atom": 6.0, "centre_eV": -12.62, "lower_mark_eV": -12.7, "upper_mark_eV": -12.5}, "In 5s": {"electrons_per_atom": 1.9, "centre_eV": -2.06, "lower_mark_eV": -4.3, "upper_mark_eV": -0.1}, "In 5p": {"electrons_per_atom": 0.8, "centre_eV": null, "lower_mark_eV": null, "upper_mark_eV": -1.2}, "Cl 3p": {"electrons_per_atom": 5.7, "centre_eV": -2.45, "lower_mark_eV": -3.3, "upper_mark_eV": -1.7}}, "shares_within_0.3_eV_of_the_valence_band_top_percent": {"In 5s": 48, "Cl 3p": 44, "In 5p": 4, "Sr 4d": 1, "the rest": 3}, "shares_within_0.3_eV_of_the_conduction_band_bottom_percent": {"In 5p": 81, "Cl 3p": 10, "In 5s": 1, "Sr 4d": 1, "the rest": 7}, "shares_of_the_highest_filled_state_percent": {"In 5s": 53, "Cl 3p": 42, "In 5p": 3, "Sr 4d": 1, "the rest": 1}, "shares_of_the_lowest_empty_state_percent": {"In 5p": 82, "Cl 3p": 11, "Sr 4d": 1, "the rest": 7}}, "structure": {"cell": {"a": 4.255, "b": 17.814, "c": 15.979}, "sites": [["K", "4a", 0, 0.0419, 0], ["K", "4a", 0, 0.1636, 0.4191], ["Sr", "4a", 0, 0.2678, 0.6392], ["In", "4a", 0, 0.4425, 0.2348], ["Cl", "4a", 0, 0.1083, 0.6091], ["Cl", "4a", 0, 0.2242, 0.0116], ["Cl", "4a", 0, 0.2497, 0.2561], ["Cl", "4a", 0, 0.4272, 0.6355], ["Cl", "4a", 0, 0.4568, 0.8974]], "relaxed_in": "r²SCAN+rVV10", "starting_structure": "a calculated one from the Alexandria database"}, "ground_state": {"method": "r²SCAN+rVV10", "program": "our DFT code", "energy_above_hull_meV_per_atom": 100, "magnetic_order": "none"}, "notes_on_the_results": {"notes": ["Part of In 5p lies far down, among the s bands, which pull its lower mark down to −14.6 eV, and can pull its centre too, which comes out at −4.47 eV, so neither is given as a value.", "The highest energy at which K 3p holds most of the states is −12.40 eV, and the next band begins 8.05 eV above that."]}, "run_times": {"this_property": ["Our DFT code, r²SCAN+rVV10 single point with density of states, 2 runs (18 atoms, 108 k-points, 784-point k-mesh for the density of states): 3.2 to 4.3 min each on 16 vCPUs (Intel Xeon).", "Of these, the runs added for the analysis of the shells (methods run: r²SCAN+rVV10) used 51 vCPU-minutes.", "Of these, the runs added for the analysis of the band edges (methods run: r²SCAN+rVV10) used 69 vCPU-minutes.", "A calculation may also rest on runs that weren't added for it."]}}